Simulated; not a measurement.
{"formula": "RbSrMnCl5", "space_group": "C2/c", "property": "magnetic ground state among collinear orders", "method": {"name": "r²SCAN+U+rVV10 (U = 1.7 eV on Mn)", "program": "dft", "known_error": "On oxides and halides with a U in our tests, it told rightly whether a magnet has a net moment or is an antiferromagnet in 158 of 184, missed measured ordered moments by 0.3 μB on average, and gave an order to 10 of 11 that really have none. Its competing phases and elements may have used any of our builds. Put on one zero, their energies agreed within 0.13 meV per atom in nine of ten, but about one magnetic run in fifty ended in another state."}, "notes": ["The moments are spins alone, and a site's is that within a sphere whose radius is about 0.4 of its atom's shortest bond.", "A label such as Cl2 counts that element's sites, in the structure's order.", "In our tests on five chlorides and bromides, the gap in r²SCAN with a U was up to 1.5 eV too narrow."], "caution": "Some of these results are doubtful; see the notes after them.", "structure": {"cell": {"a": 9.021, "b": 12.48, "c": 9.872, "beta": 111.81}, "sites": [["Rb", "4e", 0, 0.3525, 0.25], ["Sr", "4a", 0, 0, 0], ["Mn", "4e", 0, 0.6829, 0.25], ["Cl", "4e", 0, 0.1004, 0.25], ["Cl", "8f", 0.1241, 0.2077, 0.6267], ["Cl", "8f", 0.1709, 0.4294, 0.9399]], "relaxed_in": "r²SCAN+U+rVV10 (U = 1.7 eV on Mn)", "starting_structure": "a calculated one from the Alexandria database"}, "values": {"magnetic_order": "ferromagnetic", "kind_of_order_is_decided_in_this_method": false, "net_moment_μB_per_formula_unit": 5.0, "magnetisation_T": 0.23, "site_moments_μB": {"Mn": 4.35, "Cl2": 0.03, "Cl3": 0.03}, "list_of_orders": [{"order": "spins opposed in none of the Mn–Mn pairs at 5.56 Å and all at 6.72 Å", "energy_meV_per_magnetic_atom": -0.2}, {"order": "spins opposed in half of the Mn–Mn pairs at 5.56 Å and half at 6.72 Å", "energy_meV_per_magnetic_atom": -0.2}, {"order": "spins opposed in all of the Mn–Mn pairs at 5.56 Å and none at 6.72 Å", "energy_meV_per_magnetic_atom": -0.1}, {"order": "spins opposed in half of the Mn–Mn pairs at 5.56 Å and none at 6.72 Å", "energy_meV_per_magnetic_atom": -0.1}, {"order": "parallel spins", "energy_meV_per_magnetic_atom": 0}]}, "ground_state": {"method": "r²SCAN+U+rVV10", "program": "dft", "energy_above_hull_meV_per_atom": 90}, "notes_on_the_results": {"notes": ["By their coarse meshes of k-points, the list's energies can be several meV off.", "The lowest orders that were compared lie within 1 meV per magnetic atom of each other, so in this method the crystal would order only below about 10 K, if at all, unless other pairs of spins couple more strongly.", "The magnetic order is undecided, since the lowest states are too close to rank with confidence. One of them has opposed spins and no net moment, and the values are for another.", "No state is clearly lower than this one, of those found from nine collinear starts. The list's distances and energies, per Mn, are from rougher runs with fewer k-points, on the structure relaxed from parallel spins. With the two compared states relaxed and with the full k-points, the lowest of them lies 0.1 meV per Mn below this state, which is too little to count. The gap depends on the order: in r²SCAN+U+rVV10 and on the same k-points, another state, with opposed spins and no net moment, has a gap that is 0.26 eV wider. The list leaves out further states, from −0.1 up."]}}